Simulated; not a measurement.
{"formula": "YMgPd", "space_group": "P-62m", "property": "surface energy and work function", "of": {"face": "(1 0 -1 0)", "termination": "Y, with Pd at 0.51 Å beneath it as cut"}, "method": {"name": "r²SCAN on a slab", "program": "dft", "known_error": "In our r²SCAN tests, work functions were 0.2 eV too low on average and up to 0.7 (37 faces of 16 crystals), and five elements' mean surface energies within 21% of measurement; compounds' are untested."}, "notes": ["The surface stress is rough: in our test on one face of a metal, it went from 0.8 to 1.9 N/m with the mesh and the thickness.", "The cut breaks 13.2 Y–Mg (3.27 Å), 13.2 Y–Pd (3.03 Å) and 6.6 Mg–Pd (2.88 Å) bonds per nm², for the two new faces together.", "The slab is bare and stoichiometric. A learned potential (PET-OMat) chose its cut and starting positions, from which r²SCAN relaxed it. A reconstruction may have been missed, and no other thickness was tried."], "structure": {"cell": {"a": 7.453, "c": 4.052}, "sites": [["Y", "3f", 0.4125, 0, 0], ["Mg", "3g", 0.7565, 0, 0.5], ["Pd", "1a", 0, 0, 0], ["Pd", "2d", "1/3", "2/3", 0.5]], "relaxed_in": "r²SCAN", "starting_structure": "a calculated one from the Materials Project", "slab": {"atoms": 18, "thickness_A": 12.9, "surface_cell": {"a": 4.05, "b": 7.45, "gamma": 90.0}}}, "values": {"surface_energy_J_per_m2": 1.22, "work_function_eV": 3.14, "tensile_surface_stress_averaged_over_directions_N_per_m": 0.6, "outer_atoms_move_out_from_slab_middle_A": {"Y": -0.19}}, "ground_state": {"method": "r²SCAN", "program": "dft", "energy_above_hull_meV_per_atom": 0, "magnetic_order": "none"}, "run_times": {"this_property": ["The learned potential PET-OMat, first guess at the structure, which DFT may not use (9 atoms): 13 s on 4 vCPUs (AMD EPYC).", "The learned potential PET-OMat, screening and relaxations of candidate slabs, 3 runs (at most 112 atoms): from 26 s (1 face) to 2.9 min (10 faces) on 16 vCPUs (Intel Xeon), summing to 3.9 min.", "r²SCAN relaxation in a fixed cell, 4 runs (cell with vacuum, 4 steps): from 31 s (18 atoms, 45 k-points) to 2.9 min (54 atoms, 18 k-points) on 16 vCPUs (AMD EPYC), summing to 4.6 min.", "r²SCAN single point, 5 runs: from 33 s (27 atoms, 64 k-points, cell with vacuum) to 3.0 min (54 atoms, 42 k-points, cell with vacuum) on 16 vCPUs (AMD EPYC), summing to 6.2 min.", "r²SCAN single point, 3 runs (9 atoms): from 31 s (1,024 k-points) to 1.9 min (1,232 k-points) on 4 vCPUs (AMD EPYC), summing to 4.2 min.", "Together these used 4.2 vCPU-hours.", "These runs were for 4 cuts of its faces together."]}}